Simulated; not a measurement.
{"guest": "O", "face": "Al(111)", "about": "O on the face and between the atoms under it. That bears on whether it gathers at the face of a growing film of Al, or is buried in it.", "coverage": "1 O atom in the cell, or 2.0 on each nm²", "method": "Plane-wave PAW DFT in VASP 6.6.1, with its usual datasets at 450 eV. rev-vdW-DF2 made the structures, from the proposals of the learned potential PET-MAD. RPBE, BEEF-vdW and r²SCAN+rVV10 are single points on those, with all lengths scaled to each one's own lattice. The face is an ideal one, in a small cell with no other defect, and energies are electronic unless they say otherwise. The slab is Al42, 11.7 Å thick with its lowest 14 atoms held, in a cell of 0.49 nm² by 25.2 Å. Its k-mesh is 3×3 for structures and 7×7 for energies, which are extrapolated from a Gaussian smearing of 0.2 eV, and have a dipole correction. The slab's runs have no spin, and each state was tested for a magnet from one start in rev-vdW-DF2. Against rev-vdW-DF2's, lengths are +0.6% in RPBE, -0.4% in BEEF-vdW, -1.3% in r²SCAN+rVV10. A depth is measured from the surface that a ball of radius 4 Å traces as it rolls over the film's nuclei. An atom is on the face where that is negative, shallow down to 2.15 Å, and deep from there to 4.3 Å.", "search": "PET-MAD relaxed 96 starts of the atom, on the face and under it, and found 6 minima that leave the other atoms on their sites. DFT relaxed the lowest few of each zone. A zone's state is the lowest that ended there. Any structure in which whole planes of the film had slid was set aside, even if lower, since these values are for the unfaulted film. PET-MAD then tried 4 bands between near minima, and 48 pushes of the atom. A top is the highest saddle that DFT converged on the lowest route that was found between two states, and was followed down on both sides. A route may begin at any site on the face whose depth is less than −0.8 Å, since moves along the face are taken to be easier. A lower state or route may exist, and a hop this near the face needn't have the bulk's barrier.", "known_errors": ["Our check against measurements, mostly quoted ones, had only lone atoms in pure metals, with no halogen and only two on a lattice site. It added the interstitials' zero-point energies. For the deepest H's energy against the enthalpy of solution in the bulk, in 14 cases (H), rev-vdW-DF2 was off by a mean 0.11 eV (24% of their mean size), and by 21% in the changes between them, which met our mark. The first figure is 42% in RPBE, 52% in BEEF-vdW and 23% in r²SCAN+rVV10. For the face's state against the deepest, beside the enthalpy of segregation, in 15 cases (C, S, Si and H), rev-vdW-DF2 was off by a mean 0.29 eV (23% of their mean size), and by 56% in the changes between them, which missed our mark. The first figure is 25% in RPBE, 25% in BEEF-vdW and 30% in r²SCAN+rVV10. Those on a lattice site were off by 0.70 eV (50%) and 0.75 eV (79%), against measurements that we had marked beforehand as weak.", "For the barriers against measured ones, most of which are of diffusion in the bulk and were set beside the inner hop's, in 15 cases (C, H, N and O), rev-vdW-DF2 was off by a mean 0.24 eV (18% of their mean size), and by 34% in the changes between them, which missed our mark. The first figure is 17% in RPBE, 19% in BEEF-vdW and 19% in r²SCAN+rVV10.", "In random samples, the differences between a case's states and tops moved by a mean 0.01 eV (1% of their mean size) and at most 0.10 eV, in 174 cases, with two more k-points each way in rev-vdW-DF2. Lone atoms' formation energies then moved by a mean 0.01 eV (1% of their mean size) and at most 0.14 eV, in 171 cases. The Bader charges' grid wasn't tested.", "Our DFT code, a second code with its own datasets, differed on the energies between states and tops by a mean 0.02 eV (1% of their mean size) and at most 0.14 eV, in 122 cases, and in r²SCAN+rVV10 by a mean 0.02 eV (1% of their mean size) and at most 0.15 eV, in 122 cases. It didn't repeat the formation energies.", "On lattice sites, a larger slab moved those differences in rev-vdW-DF2 by a mean 0.11 eV (13% of their mean size) and at most 0.53 eV, in 18 cases, and the formation energies by a mean 0.09 eV (5% of their mean size) and at most 0.59 eV, in 20 cases.", "Between the atoms, a larger slab moved those differences in rev-vdW-DF2 by a mean 0.08 eV (4% of their mean size) and at most 0.37 eV, in 9 cases, and the formation energies by a mean 0.05 eV (4% of their mean size) and at most 0.20 eV, in 9 cases.", "With three times the starts, on the same potential, 1 of 119 states and 1 of 15 tops were new or over 0.05 eV lower."], "states": {"on the face": {"formation_energy_eV": {"from": "H2O less H2, in the gas", "rev-vdW-DF2": -2.05, "RPBE": -1.58, "BEEF-vdW": -1.96, "r²SCAN+rVV10": -2.18, "range": "0.60 eV, 31% of their mean size", "signs": "agree"}, "in_rev-vdW-DF2": {"depth_Å": -1.11, "height_over_the_clean_face's_outermost_atoms_Å": 0.78, "nearest_neighbours_Å": {"Al": [1.86, 1.86, 1.86]}, "bader_charge_e": -1.75, "largest_move_of_a_film_atom_Å": 0.08, "strain_energy_of_the_film_without_its_guests_on_the_structures_mesh_eV": 0.05, "wavenumbers_cm-1": "375 425 435", "it_and_its_neighbours_Å": "O 0.00 0.00 0.78; Al -1.67 0.34 0.04; Al 0.54 -1.62 0.04; Al 1.13 1.27 0.04"}}, "shallow": {"formation_energy_eV": {"from": "H2O less H2, in the gas", "rev-vdW-DF2": -1.42, "RPBE": -0.72, "BEEF-vdW": -1.12, "r²SCAN+rVV10": -1.31, "range": "0.70 eV, 61% of their mean size", "signs": "agree"}, "energy_over_that_on_the_face_eV": {"rev-vdW-DF2": 0.63, "RPBE": 0.86, "BEEF-vdW": 0.84, "r²SCAN+rVV10": 0.87, "range": "0.24 eV, 30% of their mean size", "signs": "agree"}, "in_rev-vdW-DF2": {"depth_Å": 1.77, "height_over_the_clean_face's_outermost_atoms_Å": -1.66, "nearest_neighbours_Å": {"Al": [1.9, 1.9, 1.9, 1.94]}, "bader_charge_e": -1.84, "largest_move_of_a_film_atom_Å": 0.29, "strain_energy_of_the_film_without_its_guests_on_the_structures_mesh_eV": 0.21, "wavenumbers_cm-1": "401 408 423", "it_and_its_neighbours_Å": "O 0.00 0.00 -1.66; Al -1.73 0.32 -2.39; Al 1.14 1.33 -2.39; Al 0.58 -1.66 -2.39; Al 0.00 0.00 0.28"}}, "deep": {"formation_energy_eV": {"from": "H2O less H2, in the gas", "rev-vdW-DF2": -1.38, "RPBE": -0.68, "BEEF-vdW": -1.06, "r²SCAN+rVV10": -1.28, "range": "0.70 eV, 64% of their mean size", "signs": "agree"}, "energy_over_that_on_the_face_eV": {"rev-vdW-DF2": 0.67, "RPBE": 0.9, "BEEF-vdW": 0.9, "r²SCAN+rVV10": 0.9, "range": "0.23 eV, 27% of their mean size", "signs": "agree"}, "in_rev-vdW-DF2": {"depth_Å": 2.73, "height_over_the_clean_face's_outermost_atoms_Å": -2.95, "nearest_neighbours_Å": {"Al": [1.89, 1.89, 1.89, 1.9]}, "bader_charge_e": -1.85, "largest_move_of_a_film_atom_Å": 0.17, "strain_energy_of_the_film_without_its_guests_on_the_structures_mesh_eV": 0.25, "wavenumbers_cm-1": "419 423 426", "it_and_its_neighbours_Å": "O 0.00 0.00 -2.95; Al -1.16 -1.34 -2.29; Al 1.74 -0.34 -2.29; Al -0.58 1.68 -2.29; Al 0.00 0.00 -4.85"}}}, "barriers": {"rates": "By transition-state theory for one atom, at kT/h over the highest in free energy of the top and the two states, with no tunnelling or count of equivalent paths. Only that atom vibrates, harmonically and as in rev-vdW-DF2, with modes under 50 cm⁻¹ raised to that. At a top it has the two modes across its own motion.", "°C": [200, 300, 400], "from the face to the shallow state": {"route": "PET-MAD's route has 1 saddle.", "inward": {"barrier_eV": {"rev-vdW-DF2": 1.66, "RPBE": 1.87, "BEEF-vdW": 1.89, "r²SCAN+rVV10": 2.09, "range": "0.43 eV, 23% of their mean size"}, "rev-vdW-DF2_zero_point_change_to_the_top_eV": -0.03, "rev-vdW-DF2_prefactor_at_300_°C_per_s": "9.6e+12", "log10_rate_constant_per_s": {"rev-vdW-DF2": [-4.4, -1.3, 0.8], "RPBE": [-6.7, -3.2, -0.8], "BEEF-vdW": [-6.9, -3.4, -0.9], "r²SCAN+rVV10": [-9.0, -5.1, -2.4], "range": [4.6, 3.8, 3.2]}}, "outward": {"barrier_eV": {"rev-vdW-DF2": 1.03, "RPBE": 1.02, "BEEF-vdW": 1.06, "r²SCAN+rVV10": 1.23, "range": "0.21 eV, 19% of their mean size"}, "rev-vdW-DF2_zero_point_change_to_the_top_eV": -0.03, "rev-vdW-DF2_prefactor_at_300_°C_per_s": "9.6e+12", "log10_rate_constant_per_s": {"rev-vdW-DF2": [2.3, 4.2, 5.5], "RPBE": [2.4, 4.3, 5.6], "BEEF-vdW": [2.0, 4.0, 5.3], "r²SCAN+rVV10": [0.2, 2.5, 4.1], "range": [2.2, 1.8, 1.5]}}, "top_in_rev-vdW-DF2": {"depth_Å": 1.02, "height_over_the_clean_face's_outermost_atoms_Å": -1.03, "nearest_neighbours_Å": {"Al": [1.84, 1.9, 1.99, 2.27]}, "bader_charge_e": -1.87, "largest_move_of_a_film_atom_Å": 0.5, "strain_energy_of_the_film_without_its_guests_on_the_structures_mesh_eV": 0.53, "wavenumbers_cm-1": "247 500", "it_and_its_neighbours_Å": "O 0.00 0.00 -1.03; Al -0.88 -0.48 -2.57; Al 0.86 -0.74 0.48; Al -1.27 1.16 -0.02; Al 1.82 0.58 -2.26"}, "minima_on_its_two_sides_in_rev-vdW-DF2": {"outer": {"is": "on the face", "depth_Å": -1.08, "eV_against_the_top_on_the_structures_mesh": -1.22}, "inner": {"is": "shallow", "depth_Å": 1.77, "eV_against_the_top_on_the_structures_mesh": -1.06}}}, "from the shallow state to the deep state": "Unknown, which doesn't show that it's high. On DFT's path whole planes of the film slid sideways."}, "run_times": ["rev-vdW-DF2 single points on a crystal at several volumes in VASP (1 atoms): 364 s on 16 vCPUs (AMD EPYC).", "RPBE single points on a crystal at several volumes in VASP (1 atoms): 19 s on 16 vCPUs (AMD EPYC).", "BEEF-vdW single points on a crystal at several volumes in VASP (1 atoms): 347 s on 16 vCPUs (AMD EPYC).", "r²SCAN+rVV10 single points on a crystal at several volumes in VASP (1 atoms): 100 s on 16 vCPUs (AMD EPYC).", "a search with the learned potential PET-MAD, 5 runs (42 to 43 atoms): 19 to 712 s each on 16 vCPUs (AMD EPYC).", "rev-vdW-DF2 relaxation of a slab in VASP, with the learned potential PET-MAD choosing the steps, 6 runs (42 to 43 atoms): 192 to 358 s each on 16 vCPUs (AMD EPYC).", "rev-vdW-DF2 single point on a slab in VASP, with Bader's charges by critic2, 5 runs (42 to 43 atoms): 348 to 492 s each on 16 vCPUs (AMD EPYC, Intel Xeon).", "RPBE, BEEF-vdW and r²SCAN+rVV10 single points on a slab in VASP, 5 runs (42 to 43 atoms): 748 to 2,559 s each on 16 vCPUs (AMD EPYC, Intel Xeon).", "rev-vdW-DF2 test for spin in VASP (42 atoms): 405 s on 16 vCPUs (AMD EPYC).", "rev-vdW-DF2 test for spin, force constants of a guest, and single point without it in VASP, 4 runs (43 atoms): 515 to 778 s each on 16 vCPUs (AMD EPYC, Intel Xeon).", "rev-vdW-DF2 search for a saddle in VASP, with the learned potential PET-MAD choosing the steps (43 atoms): 325 s on 16 vCPUs (Intel Xeon).", "rev-vdW-DF2 relaxations from a saddle's two sides in VASP, with the learned potential PET-MAD choosing the steps (43 atoms): 953 s on 16 vCPUs (Intel Xeon).", "rev-vdW-DF2 band between two minima in VASP, with the learned potential PET-MAD choosing the steps (43 atoms): 3,540 s on 32 vCPUs (AMD EPYC).", "rev-vdW-DF2 relaxation of a molecule, and its single points in four functionals, in VASP, 2 runs (2 to 3 atoms): 132 to 209 s each on 16 vCPUs (AMD EPYC)."]}